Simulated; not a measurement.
{"film": "amorphous In–Ga–Zn oxide (In:Ga:Zn = 2:3:1)", "defect": "one H in an oxygen vacancy", "method": "Plane-wave PAW DFT in VASP 6.6.1, with the potentials In_d, Ga_d_GW, Zn, O and H, at 450 eV, in a periodic amorphous cell of about 72 metal atoms, made self-consistent at the one k-point (¼, ¼, ¼). Each run begins with a rough one in PBEsol, which in a charged cell gives a BRMIX warning, as it starts from neutral atoms. Every run is a single point at a structure that r²SCAN relaxed in our DFT code, in a cell that a learned potential had quenched. A defect's structure is a minimum from a search about one site. It needn't be the lowest there, nor its charge the stable one. The cell has one defect for about 100 O, and a uniform background cancels any charge. Its O are matched to the perfect film's by the least movement, which also names any vacant site, and a distance from the defect is from the nearest of that site and its H. r²SCAN and LAK are meta-GGAs, and HSE06 is a screened hybrid. A quadrupole coupling, as NMR sees it, is C_Q = eQV_zz/h, where V_zz is the largest principal value in size of the electric field gradient at the nucleus, with the atoms at rest and no spin. η is that tensor's asymmetry, from 0 to 1, and near 1 the sign of C_Q means little. Q is 2.85783 for ²H, −25.58 for ¹⁷O, 772 for ¹¹⁵In, 107 for ⁷¹Ga and 122 for ⁶⁷Zn, in mb (Pyykkö, Mol. Phys. 116, 1328, 2018), the last good to 8%. The cores are frozen, so their polarisation is left out. The atoms described are any H, any hydroxyl's O, the nearest metal to any H on metal and, where electrons are trapped, the nearby metal or pair of metals whose spheres gain most s electrons in r²SCAN. Beside an H, those must also match the metals that hold the electrons in our DFT code. If that leaves no O or no metal, the most changed one is added, which is that within 4 Å whose 1s level the defect moves most, up or down. In, Ga and Zn count as bonded to O within 2.65, 2.35 and 2.5 Å, and to H within 2.45, 2.2 and 2.25, and H to O within 1.3.", "film's_making": "The film is modelled by 8 cubic, periodic and stoichiometric cells of 174 atoms, with no surface and no hydrogen of their own. A learned potential cooled each from a melt, at 10 K/ps from 1,900 to 700 K, at no pressure. r²SCAN relaxed the cells to zero pressure, though a cube keeps a shear stress of about 1 GPa, and aged them: it put a vacancy (neutral, and +2) or a proton at each O, or a hydride beside each metal atom, relaxed, undid that and relaxed again, and kept any form that was over 0.04 eV lower with no O–O or metal–metal bond. A wider search can still find lower ones. A sputtered or ALD film isn't made so, and its structure may differ.", "known_errors": "Against PySCF's r²SCAN with all electrons in 11 small molecules, the gradients at In, Ga and Zn were on average 10 to 12% too small with the usual potentials, and 2 to 4% with semicore ones, which free the next s and p shells. With either they were about 4% too small at O, and 3% too large at H. In four cells of amorphous InGaZnO₄, semicore potentials raised In's by 10%, Ga's by 9% and Zn's by 4%. No value here is corrected for that. In five defects' cells with the usual potentials, a cutoff of 600 eV or four k-points moved an element's in r²SCAN by under 1% on average. No larger cell was tried, and no second code has repeated a film.", "lab_check": "Against seven measured couplings of Zn, Ga and O in crystalline oxides and hydroxides, r²SCAN's median miss was 20%, which misses our bar of 15%, LAK's 20% and HSE06's 18%. r²SCAN's were 20 to 26% too small at three Ga, 43% at the one Zn, and up to 17% too large at three O. With semicore potentials, which we tried afterwards, its median miss was 18%. We found none at In or H, or in a film.", "series": "Quadrupole couplings: single H atoms in oxygen vacancies in amorphous In–Ga–Zn oxide (In:Ga:Zn = 2:3:1)", "cell": {"name": "cell 6, site 103", "atoms_with_no_defect": "In24 Ga36 Zn12 O102", "side_Å": 13.13, "film's_density_g/cm³": 5.81}, "charge": "−1", "hydrogen_is": "H on metal", "metals_about_the_vacant_site_in_the_perfect_film": "InGa2", "atoms_within_4_Å_of_the_defect_or_described_below,_by_their_numbers_in_this_cell,_xyz_in_Å": "the vacant site: -1.01 -0.72 -0.28; H 173: 0.00 0.00 0.00; Ga 24: -0.51 1.41 0.82; In 1: -1.83 -0.45 -1.84; Ga 49: -1.02 -2.51 -0.35; In 8: 1.60 -0.78 0.95; O 158: 0.92 1.02 2.06; O 138: -0.64 2.28 -0.84; O 85: 0.84 -2.55 -0.05; O 105: -1.89 0.35 1.96; Zn 66: -3.04 -1.23 1.56; O 81: -2.15 -2.90 1.22; O 75: 2.77 0.85 0.03; O 141: 0.36 -1.63 2.57; O 98: -3.07 1.27 -1.49; O 118: -4.29 -0.56 0.24; Zn 65: -0.33 0.06 3.37; O 94: -1.49 -2.55 -3.25; O 80: -1.06 0.67 -3.51; O 160: -0.89 2.99 1.75; O 152: -1.55 -4.20 -0.96; O 101: 1.38 -0.85 -3.30; O 126: -3.80 -1.04 -2.76; O 92: 1.76 2.04 -2.66; In 13: 2.61 2.32 1.50; Ga 48: 3.18 1.34 -1.68; Ga 30: -4.64 -1.59 -1.23; Ga 59: 0.79 0.85 -3.73", "about_this_form": ["Its H is bonded as at charge +1, and metals nearby trap the two further electrons. Except in Ga-rich films with no In, such forms nearly always lie over their site's form at +1 in HSE06, even with the Fermi level at the conduction edge."], "nuclei": [{"nucleus": "²H of atom 173", "is": "an H on metal", "neighbours_(and_how_many_O_each_metal_has)": "Ga at 1.71 Å (4 O), In at 2.01 Å (5 O); nearest O at 2.48 and 2.51 Å", "C_Q_MHz": {"r²SCAN": 0.041, "LAK": 0.042, "HSE06": 0.042}, "η": {"r²SCAN": 0.82, "LAK": 0.82, "HSE06": 0.8}}, {"nucleus": "¹⁷O of atom 158", "is": "the most changed O within 4 Å", "neighbours_(and_how_many_O_each_metal_has)": "Ga at 1.94 Å (4 O), Zn at 2.05 Å (4 O), In at 2.20 Å (6 O), In at 2.22 Å (5 O)", "from_the_defect_Å": 2.48, "in_the_perfect_film": "Ga at 1.88 Å (5 O), Zn at 2.12 Å (4 O), In at 2.13 Å (5 O), In at 2.26 Å (6 O)", "moved_from_there_Å": 0.43, "in_the_perfect_film_in_r²SCAN": {"C_Q_MHz": -1.6, "η": 0.68}, "C_Q_MHz": {"r²SCAN": 2.52, "LAK": 2.4, "HSE06": 2.52}, "η": {"r²SCAN": 0.27, "LAK": 0.21, "HSE06": 0.32}}, {"nucleus": "⁷¹Ga of atom 24", "is": "the nearest metal to an H on metal", "neighbours": "O at 1.87, 1.88, 1.94 and 2.08 Å; H at 1.71 Å; nearest metal Zn at 2.90 Å", "from_the_defect_Å": 1.71, "in_the_perfect_film": "O at 1.85, 1.88, 1.91, 2.01 and 2.23 Å; nearest metal Zn at 2.89 Å", "moved_from_there_Å": 0.3, "in_the_perfect_film_in_r²SCAN": {"C_Q_MHz": -20.5, "η": 0.49}, "C_Q_MHz": {"r²SCAN": 31.8, "LAK": 32.1, "HSE06": 32.6}, "η": {"r²SCAN": 0.18, "LAK": 0.19, "HSE06": 0.15}}, {"nucleus": "¹¹⁵In of atom 1", "is": "a metal with a share of the trapped electrons", "neighbours": "O at 2.16, 2.16, 2.26 and 2.54 Å; nearest metal Ga at 2.67 Å", "from_the_defect_Å": 1.78, "in_the_perfect_film": "O at 2.05, 2.08, 2.13, 2.20 and 2.26 Å; nearest metal Ga at 3.19 Å", "moved_from_there_Å": 0.33, "s_electrons_gained_in_r²SCAN": 0.15, "in_the_perfect_film_in_r²SCAN": {"C_Q_MHz": 162, "η": 0.97}, "C_Q_MHz": {"r²SCAN": -392, "LAK": -403, "HSE06": -417}, "η": {"r²SCAN": 0.36, "LAK": 0.35, "HSE06": 0.35}}, {"nucleus": "⁷¹Ga of atom 49", "is": "a metal with a share of the trapped electrons", "neighbours": "O at 1.87, 1.88 and 1.97 Å; nearest metal In at 2.67 Å", "from_the_defect_Å": 1.79, "in_the_perfect_film": "O at 1.84, 1.86, 1.86 and 1.93 Å; nearest metal Zn at 3.01 Å", "moved_from_there_Å": 0.39, "s_electrons_gained_in_r²SCAN": 0.08, "in_the_perfect_film_in_r²SCAN": {"C_Q_MHz": 25.2, "η": 0.51}, "C_Q_MHz": {"r²SCAN": 18.0, "LAK": 19.1, "HSE06": 18.6}, "η": {"r²SCAN": 0.4, "LAK": 0.52, "HSE06": 0.37}}], "other_atoms_within_4_Å": {"columns": "the atom (and its neighbours), its distance from the defect in Å, C_Q in MHz in the perfect film in r²SCAN, the same here in r²SCAN, LAK and HSE06, and η here in r²SCAN", "rows": ["In 8 (5 O and 1 H, was 5 O) 2.01 159 112 110 119 0.51", "O 138 (InGa2) 2.51 -4.85 4.54 4.31 4.70 0.88", "O 85 (In2Ga) 2.60 4.66 5.13 4.76 5.34 0.51", "O 105 (Ga2Zn2) 2.64 -1.55 2.29 2.17 2.38 0.52", "Zn 66 (4 O) 2.79 21.3 21.2 21.7 21.3 0.55", "O 81 (In2GaZn) 2.88 1.32 -1.71 -1.63 -1.71 0.46", "O 75 (In2Ga) 2.90 5.50 5.48 5.06 5.73 0.20", "O 141 (In3Zn) 3.06 -1.62 -1.55 -1.51 -1.61 0.75", "O 98 (In2Ga) 3.11 4.98 5.06 4.69 5.32 0.14", "O 118 (In2GaZn) 3.33 2.88 -2.89 -2.82 -2.93 0.79", "Zn 65 (4 O) 3.39 23.7 -18.6 -18.8 -19.1 0.94", "O 94 (In3Ga) 3.52 2.88 2.69 2.59 2.80 0.79", "O 80 (InGa2) 3.52 5.42 5.75 5.43 5.94 0.19", "O 160 (InGa2) 3.58 4.94 4.58 4.34 4.74 0.19", "O 152 (InGa3, was InGa2) 3.58 -4.24 -2.71 -2.56 -2.80 0.28", "O 101 (InGa2) 3.67 4.22 4.32 3.92 4.53 0.49", "O 126 (In2Ga2) 3.75 3.87 3.88 3.70 3.98 0.89", "O 92 (InGa2) 3.79 5.84 5.86 5.43 6.08 0.36", "In 13 (6 O) 3.80 -296 -256 -254 -269 0.36", "Ga 48 (4 O) 3.84 8.8 9.3 9.2 9.4 0.69", "Ga 30 (4 O) 3.86 11.9 13.1 13.3 13.5 0.40", "Ga 59 (4 O) 3.90 7.3 7.2 7.2 7.5 0.32"]}, "run_times": ["r²SCAN ground state, with core levels and field gradients, in VASP, 2 runs (174 atoms): 574 to 623 s each on 16 vCPUs (Intel Xeon).", "LAK ground state, with core levels and field gradients, in VASP (174 atoms): 1,043 s on 16 vCPUs (AMD EPYC).", "HSE06 ground state, with core levels and field gradients, in VASP (174 atoms): 2,851 s on 16 vCPUs (Intel Xeon)."]}